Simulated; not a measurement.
{"material": "amorphous Ge₅₀Sb₅Se₂₇Te₁₈", "nominal_atomic_percent": {"Ge": 50.0, "Sb": 5.0, "Se": 27.0, "Te": 18.0}, "how_its_cells_were_made": "A learned potential (a NEP) cooled 6 melts of about 100 atoms (starting temperature 1200 K) at 0.7 K/ps, under 0.3 GPa, and another, PET-MAD, annealed them. VASP, in r²SCAN+rVV10 without spin, then relaxed each glass's atoms and volume at 0 K. The melts were cooled under a load, which was chosen to bring six trial glasses near their measured densities. So fast a quench leaves more disorder than a real glass has, and the composition may really crystallise or unmix.", "cell": "Number 5 of 6. One cell's values scatter about the glass's.", "atoms_in_the_cell": {"Ge": 50, "Sb": 4, "Se": 27, "Te": 18}, "structure": {"method": "A learned potential's quench, last relaxed in r²SCAN+rVV10 by our DFT code.", "cubic_cell_side_angstrom": 14.026, "positions_angstrom": {"Ge": [[10.36, 9.78, 1.44], [6.82, 13.11, 2.76], [0.58, 5.95, 11.88], [9.64, 1.3, 1.26], [5.31, 5.89, 6.47], [2.86, 4.02, 9.08], [5.2, 7.17, 3.67], [5.02, 11.47, 5.62], [3.08, 12.95, 11.66], [8.08, 0.85, 7.58], [13.67, 7.85, 2.33], [10.39, 1.35, 6.68], [10.76, 4.5, 8.44], [2.27, 13.41, 6.07], [7.06, 6.58, 13.19], [2.51, 3.69, 13.25], [3.44, 7.76, 6.77], [7.77, 6.42, 6.27], [11.77, 2.29, 8.51], [2.74, 9.65, 9.91], [13.68, 10.64, 2.34], [6.76, 2.97, 7.12], [11.15, 0.25, 9.96], [13.8, 5.28, 2.78], [6.76, 10.79, 13.22], [11.12, 11.65, 13.93], [11.93, 6.69, 8.38], [1.46, 3.59, 5.47], [1.14, 10.2, 0.19], [13.95, 0.87, 13.99], [5.96, 9.33, 2.55], [4.3, 0.03, 13.5], [6.32, 12.93, 0.35], [3.22, 1.74, 2.75], [2.88, 10.55, 12.27], [3.26, 10.39, 3.99], [0.77, 13.85, 11.84], [9.93, 9.21, 5.53], [6.13, 9.48, 8.63], [0.04, 13.94, 7.26], [10.28, 8.3, 9.31], [8.88, 4.3, 6.84], [11.42, 4.18, 12.34], [4.15, 13.08, 9.45], [13.22, 10.3, 7.31], [12.14, 7.7, 12.68], [9.77, 13.06, 12.11], [6.67, 12.93, 9.77], [0.17, 6.72, 9.48], [12.26, 2.46, 3.8]], "Sb": [[1.6, 2.24, 11.1], [7.87, 8.9, 0.74], [8.44, 3.74, 1.92], [5.63, 3.41, 1.9]], "Se": [[13.12, 4.5, 5.05], [9.71, 4.56, 10.54], [2.87, 7.98, 4.02], [3.25, 11.24, 8.18], [4.97, 9.39, 12.53], [8.05, 0.35, 13.49], [4.11, 10.63, 1.71], [1.0, 11.24, 4.28], [1.51, 5.77, 7.74], [8.06, 7.6, 8.46], [12.65, 3.5, 1.6], [7.58, 12.52, 7.59], [5.37, 3.77, 5.29], [13.54, 3.86, 10.8], [10.98, 10.5, 3.63], [14.02, 2.26, 7.69], [0.41, 9.16, 9.36], [11.43, 7.59, 1.06], [4.3, 7.86, 9.42], [9.7, 2.94, 4.96], [5.7, 9.09, 6.23], [8.5, 4.64, 13.53], [7.0, 11.02, 4.0], [1.24, 7.8, 0.47], [7.93, 11.27, 11.14], [3.0, 5.37, 11.39], [9.07, 13.71, 3.01]], "Te": [[5.24, 0.45, 4.23], [5.69, 4.59, 8.93], [10.87, 10.7, 8.63], [2.4, 13.72, 1.18], [3.73, 1.03, 7.84], [2.29, 4.64, 3.01], [1.06, 1.1, 4.28], [12.44, 7.96, 6.11], [11.46, 1.39, 12.42], [5.04, 2.56, 13.1], [13.55, 12.89, 9.72], [12.98, 10.36, 12.52], [7.78, 1.27, 10.18], [9.64, 8.29, 11.82], [5.04, 6.06, 1.01], [8.86, 7.19, 4.05], [12.6, 13.1, 1.62], [11.81, 13.33, 5.92]]}}, "density": {"method": "The volume that VASP's r²SCAN+rVV10 gave after the learned potential's quench.", "known_error": "It was about 4% under the measured density in 32 chalcogenide glasses and films.", "g_per_cm3": 5.14}, "thermal_conductivity": {"method": "Calculated by the harmonic theory of Allen and Feldman, in r²SCAN+rVV10 without spin, by our plane-wave PAW DFT code. That relaxed the cell's atoms again at its volume, to 0.003 eV/Å, and found its force constants by perturbation theory, at 300 eV and Γ. They were interpolated to 4×4×4 wavevectors. The long-ranged forces of the Born charges are left out in this cell, and the levels there are smeared by 0.05 eV. A mode's diffusivity sums its couplings to the others by the heat flux, and we gave that sum's delta function a Gaussian's standard deviation of 0.39 meV, which is four spacings of the lower half of the modes. The modes have Bose–Einstein statistics, and the structure is frozen at every temperature. Anharmonicity, the long free paths of sound waves, any electrons' heat and a film's interfaces are left out.", "known_error": "It usually reads low, and it failed its check on changes. For about 35 chalcogenide glasses and films at room temperature, it gave a median of about 0.75 of the measured value, and 0.6 to 1.15 for eight in ten. Most bulk selenides read about 0.7, as did Ge₂Sb₂Te₅, the best-measured film, while one laboratory's films and two Te-rich glasses mostly read high. It followed the changes among bulk Ge–Ga–Se glasses, but among like tellurides it did worse than assuming none. Other temperatures are unchecked, and many such glasses soften or crystallise below 600 K.", "at_300_k_w_per_m_k": 0.181, "along_x_y_and_z_at_300_k_w_per_m_k": [0.182, 0.183, 0.178], "by_temperature_w_per_m_k": {"100 K": 0.163, "150 K": 0.173, "200 K": 0.178, "250 K": 0.18, "300 K": 0.181, "400 K": 0.182, "500 K": 0.183, "600 K": 0.183}, "notes_on_the_results": {"cautions": ["Its response to a field was very uneven, or off by over 10% by the program's estimate, so it was run again without the field."]}}, "run_times": ["r²SCAN+rVV10 relaxation, perturbation theory with a field and Allen–Feldman sums in our DFT code (99 atoms): 1,088 s on 16 vCPUs (AMD EPYC).", "r²SCAN+rVV10 relaxation, perturbation theory and Allen–Feldman sums in our DFT code (99 atoms): 956 s on 16 vCPUs (AMD EPYC)."]}